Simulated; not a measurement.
{"step": "CCCH2O* → CH2CC* + O*", "face": "Ir(100)", "about": "Part of a network of reactions for the thermal atomic layer deposition of Ir on itself. The slab was cut from the crystal at rev-vdW-DF2's lattice (a = 3.859 Å), and is 7.7 Å thick, with its lowest 60% of atoms held. In rev-vdW-DF2 its surface energy is 22% above that of the lowest face that was tried, (111). In rev-vdW-DF2's tests of this slab with Cl, CO and an adatom, a finer k-mesh than the energies' moved an energy of adsorption by up to 0.009 eV (0.5%), a wider cell (where the site was the same) by 0.02 eV (0.9%), and more held layers by 0.06 eV (3.3%), where the percentages are of those energies' mean size. This face is as it was cut. A real clean Ir(100) takes on a denser, nearly hexagonal top layer, which many adsorbates undo, and which wasn't calculated.", "method": "Plane-wave PAW DFT in our DFT code. rev-vdW-DF2 made the structures and vibrations, from starts that learned potentials proposed, and r²SCAN+rVV10, optB88-vdW and RPBE are single points on those structures. optB88-vdW is close kin to rev-vdW-DF2, so their agreement shows little, and RPBE has no dispersion, so it binds large fragments too weakly. A star marks what is adsorbed. Each fragment is alone in its cell on a clean face, where a film that grows is crowded and rough. Energies are electronic, with no zero-point energy unless they say so. The slab is Ir80, with its lowest 48 atoms held, in a cell of 1.19 nm² by 25 Å, with a dipole correction. Its k-mesh is 2×2 shifted for structures and 3×3 shifted for energies, which are extrapolated from a Gaussian smearing of 0.2 eV. Each energy had a search for lower electronic states. rev-vdW-DF2's also tested for a magnet, and the other methods have spin only where it found one. Wavenumbers are with the slab held still, so by the reduced mass the stretch of a bond to one of its atoms is too low, by up to about half where that atom is much the lighter. Reactants and products are each at their lowest found, and apart, from runs that aren't among those timed here. Atoms count as bonded within 1.22 times the sum of their covalent radii plus 0.1 Å, and hollows of different stacking aren't told apart.", "search": "The learned potential PET-MAD began 18 scans and 40 guesses with the bonds half made, and refined the lowest, which it also tried at 24 other places. Another learned potential climbed from 32 copies of the lowest tops. DFT tried 2 of the lowest paths, and a lower one may exist. Moves between sites and conformers are taken to be faster than the step. One calculator jumped between all these structures, which is the likely cause of any warning on its trajectory's energy.", "known_errors": ["Against 15 barriers of small molecules on Ru, Rh, Ir and NiAl, derived from measurements (three are those of functionals that match molecular beams, one of them RPBE), the mean absolute error was 0.41 eV (46% of the mean size) in rev-vdW-DF2, 0.50 (55%) in r²SCAN+rVV10, 0.35 (39%) in optB88-vdW and 0.16 (18%) in RPBE. On average rev-vdW-DF2 put the 7 from the gas 0.56 eV (77%) too low, the 5 splittings on the surface 0.29 eV (31%) too low and the 3 recombinations 0.28 eV (22%) too high. In rev-vdW-DF2, 29 differences between them of over 0.2 eV (0.87 on average) were 58% off, and 86% had the right sign. So rev-vdW-DF2 missed our pass mark (0.2 eV and 25%, with differences under 50% off and 85% right in sign). RPBE met it. Trends between faces are barely tested. No measured case had a halogen, a precursor or a large ligand, or was on Mo or a silicide.", "A random 162 steps were searched again on PET-MAD alone, about three times as hard and from another seed. In rev-vdW-DF2 its top was over 0.1 eV lower (about 14% of a typical barrier) in 24, and that much higher in 11. Only 10 of the lower ones were converged saddles that lead to the products, and those were at most 0.5 eV lower.", "As a test of the program alone, VASP made r²SCAN+rVV10 single points on the same structures for 1099 steps of smaller fragments without spin. Its barriers differed from our DFT code's by a mean 0.004 eV (0.6% of their mean size), and by at most 0.03."], "outcome": "The top is a saddle that was converged on DFT's forces, with a negative curvature along its mode. DFT relaxations from its two sides gave the structures before and after it. Those could stop at 0.05 eV/Å, so either may be a shelf and no true minimum.", "top_above_the_reactants_eV": {"rev-vdW-DF2": 0.79, "r²SCAN+rVV10": 0.92, "optB88-vdW": 0.75, "RPBE": 0.77, "range": "0.17 eV, 21% of their mean size (0.17 eV without RPBE)"}, "reaction_energy_eV": {"rev-vdW-DF2": -0.55, "r²SCAN+rVV10": -0.57, "optB88-vdW": -0.6, "RPBE": -0.59, "range": "0.05 eV, 9% of their mean size (0.05 eV without RPBE)", "signs": "agree"}, "rates": {"about": "By transition-state theory, at kT/h over the highest in free energy of the top and the two sides, with no tunnelling, diffusion or count of equivalent paths. Where two fragments meet, a constant is per site, and is to be multiplied by both coverages. The adsorbate's atoms vibrate harmonically on a rigid slab, with imaginary modes and those under 50 cm⁻¹ raised to that, which understates the entropy of what is loosely bound.", "°C": [200, 300, 400], "forward": {"rev-vdW-DF2_zero_point_change_to_the_top_eV": -0.1, "rev-vdW-DF2_prefactor_over_the_top_at_300_°C_per_s": "2.0e+13", "log10_rate_constant_per_s": {"rev-vdW-DF2": [5.8, 7.2, 8.2], "r²SCAN+rVV10": [4.5, 6.1, 7.2], "optB88-vdW": [6.3, 7.6, 8.5], "RPBE": [6.0, 7.4, 8.3], "range": [1.8, 1.5, 1.3], "range_without_RPBE": [1.8, 1.5, 1.3]}}, "backward": {"rev-vdW-DF2_zero_point_change_to_the_top_eV": -0.08, "rev-vdW-DF2_prefactor_over_the_top_at_300_°C_per_s": "1.7e+13", "log10_rate_constant_per_s": {"rev-vdW-DF2": [-0.3, 2.2, 3.9], "r²SCAN+rVV10": [-1.9, 0.8, 2.7], "optB88-vdW": [-0.4, 2.0, 3.8], "RPBE": [-0.5, 2.0, 3.7], "range": [1.6, 1.4, 1.2], "range_without_RPBE": [1.6, 1.4, 1.2]}}}, "in_rev-vdW-DF2": {"apart": {"CCCH2O*": "C to 4 Ir; C to 2 Ir; O to 2 Ir", "CH2CC*": "C to 2 Ir (×2); C to 1 Ir", "O*": "O to 2 Ir"}, "along_the_path": {"before": {"eV_against_the_top_on_the_structures_mesh": -0.78, "parting_C3–O6_Å": 1.46, "bonded": "C to 4 Ir; C to 2 Ir; O to 2 Ir"}, "top": {"eV_against_the_top_on_the_structures_mesh": 0.0, "parting_C3–O6_Å": 2.16, "bonded": "C to 4 Ir; C to 2 Ir; O to 2 Ir"}, "after": {"eV_against_the_top_on_the_structures_mesh": -1.33, "parting_C3–O6_Å": 2.99, "bonded": "C to 2 Ir (×2); C to 1 Ir; O to 2 Ir"}}, "at_the_top": {"bonds_to_the_slab_Å": {"C1–Ir(s)": [2.05, 2.1, 2.29, 2.38], "C2–Ir(s)": [2.06, 2.19], "O6–Ir(s)": [1.99, 2.0]}, "own_bonds_Å": {"C1–C2": 1.42, "C2–C3": 1.4, "C3–H4": 1.09, "C3–H5": 1.09}, "bader_charge_e": -1.01, "bader_charges_e": {"C1": -0.32, "C2": -0.26, "C3": 0.12, "H4": 0.09, "H5": 0.1, "O6": -0.74}, "work_function_eV": {"clean": 5.81, "with_it": 5.31}, "d_band_centre_of_the_bonded_atoms_when_clean_eV": -2.02, "largest_move_of_a_slab_atom_Å": 0.12, "wavenumbers_cm-1": "364i 166 195 257 293 333 380 400 424 468 585 874 914 980 1370 1419 3030 3131", "structure_Å": "C1 0.00 0.00 1.10; C2 -0.17 -1.32 1.60; C3 -0.05 -2.27 2.62; H4 0.89 -2.37 3.17; H5 -0.94 -2.71 3.06; O6 -0.04 -4.10 1.49; Ir(s) 1.35 -1.53 0.04; Ir(s) 1.32 1.19 0.08; Ir(s) -1.48 -1.53 0.02; Ir(s) -1.41 1.18 0.08; Ir(s) 1.37 -4.25 0.10; Ir(s) -1.47 -4.25 0.11"}}, "run_times": ["a search for a fragment's poses with the learned potential PET-MAD (86 atoms): 532 s on 16 vCPUs (AMD EPYC).", "a search for a step's saddles with the learned potential PET-MAD (86 atoms): 942 s on 16 vCPUs (Intel Xeon).", "rev-vdW-DF2 search for a saddle and its ends in our DFT code, with the learned potential PET-MAD choosing the steps (86 atoms): 889 s on 16 vCPUs (AMD EPYC).", "rev-vdW-DF2 relaxation of a slab in our DFT code (80 atoms): 58 s on 16 vCPUs (Intel Xeon).", "rev-vdW-DF2 single point on a slab in our DFT code, with a search for lower electronic states, 3 runs (80 to 86 atoms): 29 to 641 s each on 16 vCPUs (AMD EPYC).", "r²SCAN+rVV10 single point on a slab in our DFT code, with a search for lower electronic states, 2 runs (80 to 86 atoms): 193 to 666 s each on 16 vCPUs (AMD EPYC, Intel Xeon).", "optB88-vdW single point on a slab in our DFT code, with a search for lower electronic states, 2 runs (80 to 86 atoms): 49 to 167 s each on 16 vCPUs (AMD EPYC, Intel Xeon).", "RPBE single point on a slab in our DFT code, with a search for lower electronic states, 2 runs (80 to 86 atoms): 56 to 90 s each on 16 vCPUs (AMD EPYC).", "searches for saddles and their ends with a learned potential, and not DFT (86 atoms): 11 s on one shared H100.", "rev-vdW-DF2 force constants of an adsorbate by finite differences in our DFT code (86 atoms): 1,319 s on 16 vCPUs (Intel Xeon)."]}